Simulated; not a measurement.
{"formula": "CaRuO3", "space_group": "Pnma", "property": "magnetocrystalline anisotropy and orbital moments", "method": {"name": "r²SCAN with spin–orbit coupling, by second variation with a local stand-in for r²SCAN's exchange–correlation kernel in the spins' response", "program": "dft", "known_error": "On 20 ferromagnetic metals in our tests, given their measured structures and orders, it had the measured easy direction for 15 and the anisotropy constant within a factor of two for 10, but another order can reverse its sign."}, "notes": ["These values belong to the calculated collinear order, which may well not be the real one, and another order would have others.", "The finest k-mesh has 1,960 points, with 129 empty bands and a smearing of 0.1 eV.", "An element's sites are numbered as they come in the structure.", "The remaining notes are on the crystal's structure and ground state.", "Without a U, r²SCAN can turn an insulating oxide or halide with moments into a metal.", "r²SCAN can give a metal moments that are too large, or that the real one lacks, and can choose the wrong order."], "caution": "The crystal's structure or ground state is in some doubt; see the notes after the results.", "values": {"anisotropy_constant_MJ_per_m3": null}, "structure": {"cell": {"a": 5.548, "b": 7.655, "c": 5.338}, "sites": [["Ca", "4c", 0.0599, 0.25, 0.4836], ["Ru", "4a", 0, 0, 0], ["O", "4c", 0.4735, 0.25, 0.5963], ["O", "8d", 0.2024, 0.5482, 0.6976]], "relaxed_in": "r²SCAN", "starting_structure": "a measured one from the Crystallography Open Database"}, "ground_state": {"method": "r²SCAN", "program": "dft", "energy_above_hull_meV_per_atom": 0, "magnetic_order": "ferromagnetic"}, "notes_on_the_results": {"notes": ["None of the figures below is given as a value, since it is an oxide or a halide that comes out as a metal, which is often false and then spoils the anisotropy.", "Spin–orbit coupling is added to the collinear state by second variation. In r²SCAN the spin moments within atomic spheres are Ru 1.13, O1 0.16, O2 0.16 μB. The net spin moment gives μ₀M = 0.41 T.", "The easiest direction comes out as a. Spins along c cost 0.390 meV per magnetic atom more, and along b, the hardest, 0.727. The barrier between the first two is K = 1.10 MJ/m³, to within about 0.19 from the k-points and their smearing.", "Orbital moments within atomic spheres, in second variation, with the spins along a and then along c, and positive where parallel to the atom's spin: Ru 0.061 and 0.042; O1 0.005 and 0.006; O2 0.006 and 0.006 μB.", "The remaining notes are on the crystal's structure and ground state.", "The ground state leaves out spin–orbit coupling, which is strong on Ru, and can change or remove the moments, and with them the order and any gap."]}, "run_times": {"this_property": ["r²SCAN single point with force-theorem magnetic anisotropy, 2 runs (20 atoms, 245 k-points, spin-polarised): 69 s and 5.4 min (1,960-point k-mesh for the non-self-consistent bands) on 16 vCPUs (Intel Xeon).", "pymatgen, Ewald sums of magnetic dipoles: 1 s on 4 vCPUs (AMD EPYC).", "Together these used 1.7 vCPU-hours."]}}